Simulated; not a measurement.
{"formula": "LiPtRhO4", "space_group": "Imma", "property": "Bader charges", "method": {"name": "r²SCAN, with Bader's analysis of the density", "program": "our DFT code", "known_error": "In our tests on over 100 crystals, our DFT code's and VASP's mean charges of an element differed by 0.01 e in the median, and by about 0.3 e at most, in perchlorates, where our DFT code's match a calculation with all the electrons."}, "notes": ["A Bader charge is not an oxidation state: in a salt it's usually smaller, and in an alloy it also counts how the atoms share the space.", "Our own script averages the atoms' charges, and gives any maximum of the density on a bond between two like atoms of a non-metal or metalloid to those atoms.", "The values leave out spin–orbit coupling.", "The remaining notes are on the crystal's structure and ground state.", "In our tests on compounds of Rh, Ir, Pd, Pt or Au with oxygen or a halogen, the gap in r²SCAN was typically 30 to 50% narrower than HSE06's, which may itself be too wide."], "values": {"mean_charges_e": {"Li": 0.91, "Pt": 1.57, "Rh": 1.37, "O": -0.96}, "mean_basin_volumes_Å3": {"Li": 3.5, "Pt": 12.7, "Rh": 11.9, "O": 12.8}}, "structure": {"cell": {"a": 6.04, "b": 6.11, "c": 8.597}, "sites": [["Li", "4e", 0, 0.25, 0.6328], ["Pt", "4a", 0, 0, 0], ["Rh", "4c", 0.25, 0.25, 0.25], ["O", "8h", 0, 0.0247, 0.2353], ["O", "8i", 0.2215, 0.25, 0.0119]], "relaxed_in": "r²SCAN", "starting_structure": "a calculated one from the Alexandria database"}, "ground_state": {"method": "r²SCAN", "program": "our DFT code", "energy_above_hull_meV_per_atom": 0, "magnetic_order": "none"}, "run_times": {"this_property": ["Our DFT code, r²SCAN single point with Bader charges (14 atoms, 6×6×6 k-mesh): 26 s on 4 vCPUs (Intel Xeon)."]}}